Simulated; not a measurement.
{"formula": "BaCaSiS4", "space_group": "P2_1/m", "property": "Seebeck coefficient against doping and temperature", "of": {"carriers": "holes"}, "method": {"name": "Boltzmann equation at a constant relaxation time, on r²SCAN's bands with spin–orbit coupling and without rVV10", "program": "The DFT code and BoltzTraP2 26.3.1", "known_error": "In our only tests with gaps over 1 eV in r²SCAN, on three oxides and TiCoSb, whose gaps reach 2.2 eV, it fell short of all 14 measured coefficients, typically by a third."}, "notes": ["BoltzTraP2 interpolated the bands from 314 k-points that symmetry leaves distinct, and misses further points near the edges by about 1 meV.", "Each mass is that of one parabolic band with as many holes and the same conductivity or Seebeck coefficient.", "While one sign of carrier conducts, the coefficient depends on how the relaxation time changes with energy, and not on its length. The second set of values has scattering in proportion to the density of states, which in doped crystals missed measurements by more, nearly always falling short, and sometimes had the wrong sign.", "The highest power factor is sought among the dopings of 10¹⁷ to 10²¹ per cm³ that give the coefficient the carriers' own sign, and leave the Fermi level within 0.5 eV of the gap.", "Doping only moves the Fermi level in the static crystal's bands, which is crude at 10²¹ per cm³. Phonon drag and polarons are left out, and whether the crystal can be so doped or so heated isn't calculated.", "The remaining notes are on the crystal's structure and ground state.", "The gap in r²SCAN+rVV10 is typically 20 to 30% too narrow, by our tests."], "caution": "Some of these results are doubtful; see the notes after them.", "structure": {"cell": {"a": 6.485, "b": 6.642, "c": 8.358, "beta": 108.11}, "sites": [["Ba", "2e", 0.2291, 0.25, 0.43], ["Ca", "2e", 0.2722, 0.25, 0.9484], ["Si", "2e", 0.7169, 0.25, 0.8149], ["S", "2e", 0.9057, 0.25, 0.6468], ["S", "2e", 0.909, 0.25, 0.0683], ["S", "4f", 0.4973, 0.5001, 0.2345]], "relaxed_in": "r²SCAN+rVV10", "starting_structure": "a calculated one from the Alexandria database"}, "values": {"net_doping_per_cm3": [1e+18, 1e+19, 1e+20, 1e+21], "seebeck_coefficient_microvolt_per_K": {"300 K": [582, 385, 203, 57], "600 K": [679, 481, 286, 112], "900 K": [730, 532, 335, 150]}, "seebeck_coefficient_with_scattering_by_density_of_states_microvolt_per_K": {"300 K": [496, 301, 128, 49], "600 K": [615, 417, 228, 80], "900 K": [676, 478, 283, 108]}, "seebeck_coefficient_by_axis_microvolt_per_K": {"best conducting": {"300 K": [589, 393, 210, 62], "600 K": [687, 489, 294, 117], "900 K": [736, 538, 340, 153]}, "second": {"300 K": [558, 361, 174, 6], "600 K": [632, 433, 237, 53], "900 K": [680, 482, 285, 109]}, "third": {"300 K": [534, 337, 154, 17], "600 K": [623, 425, 231, 65], "900 K": [687, 490, 295, 135]}}, "conductivity_over_relaxation_time_1e18_per_ohm_m_s": {"300 K": [0.022, 0.22, 2.1, 15], "600 K": [0.018, 0.18, 1.7, 14], "900 K": [0.015, 0.15, 1.5, 13]}, "conductivity_over_relaxation_time_by_axis_1e18_per_ohm_m_s": {"best conducting": {"300 K": [0.054, 0.54, 5.2, 42], "600 K": [0.046, 0.46, 4.5, 39], "900 K": [0.041, 0.41, 4.0, 36]}, "second": {"300 K": [0.0095, 0.094, 0.84, 3.4], "600 K": [0.0057, 0.056, 0.52, 2.8], "900 K": [0.0038, 0.038, 0.36, 2.4]}, "third": {"300 K": [0.0036, 0.036, 0.29, 1.1], "600 K": [0.0019, 0.019, 0.17, 0.9], "900 K": [0.0013, 0.013, 0.12, 0.81]}}, "fermi_level_below_the_valence_band_top_eV": {"300 K": [-0.11, -0.05, 0.02, 0.15], "600 K": [-0.28, -0.16, -0.04, 0.13], "900 K": [-0.48, -0.3, -0.11, 0.11]}, "conductivity_mass_in_electron_masses": {"300 K": [1.3, 1.3, 1.3, 1.8], "600 K": [1.6, 1.6, 1.6, 2.0], "900 K": [1.8, 1.8, 1.9, 2.1]}, "seebeck_mass_in_electron_masses": {"300 K": [2.0, 2.0, 2.1, 1.9], "600 K": [2.1, 2.1, 2.1, 2.1], "900 K": [2.1, 2.1, 2.1, 2.0]}, "highest_power_factor_over_relaxation_time_1e10_W_per_m_K2_s": {"300 K": 9.8, "600 K": 20, "900 K": 30}, "doping_at_that_power_factor_per_cm3": {"300 K": 3e+20, "600 K": 5e+20, "900 K": 8e+20}, "seebeck_coefficient_at_that_power_factor_microvolt_per_K": {"300 K": 141, "600 K": 165, "900 K": 167}, "gap_of_these_bands_eV": 3.03}, "ground_state": {"method": "r²SCAN+rVV10", "program": "dft", "energy_above_hull_meV_per_atom": 0, "magnetic_order": "none"}, "notes_on_the_results": {"notes": ["The bands have a gap of 3.03 eV, against a gap of 3.03 eV without spin–orbit coupling.", "Within 0.3 eV of their top, the valence bands have maxima at Γ (one valley) and at the zone-boundary point k = (0.5, 0, 0) (one valley, 0.23 eV lower). Here k is in the reciprocal axes of the conventional cell. Valleys with a barrier of under 15 meV between them count as one.", "The values without an axis are for grains of all orientations side by side. In so low a symmetry the axes are the conductivity's principal ones, which are found anew at each doping and temperature. It can conduct under 5% as well along the third as it does at best, so the coefficient there is of little use."]}, "run_times": {"this_property": ["r²SCAN single point (14 atoms, 30 k-points): 15 s on 4 vCPUs (AMD EPYC).", "r²SCAN single point (14 atoms, 120 k-points): 11 s on 16 vCPUs (AMD EPYC).", "r²SCAN single point with band energies (14 atoms, 30 k-points, bands at 76 k-points): 10 s on 16 vCPUs (AMD EPYC).", "r²SCAN single point with band energies (14 atoms, 30 k-points, bands at 21 k-points): 15 s on 4 vCPUs (AMD EPYC).", "r²SCAN+SOC single point with band energies, 3 runs (14 atoms, 30 k-points): from 10 s (bands at 39 k-points) to 2.0 min (bands at 175 k-points) on 16 vCPUs, summing to 4.1 min.", "BoltzTraP2, band interpolation and Boltzmann transport (14 atoms, 14 bands, 314 irreducible k-points): 7 s on 4 vCPUs (AMD EPYC).", "BoltzTraP2, band interpolation and search for valleys (14 atoms, 14 bands, 314 irreducible k-points): 3 s on 4 vCPUs (AMD EPYC).", "Together these used 73 vCPU-minutes."]}}